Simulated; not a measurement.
{"formula": "ScWN3", "space_group": "P2_1/m", "property": "point defect", "of": {"defect": "N on W's site"}, "method": {"name": "r²SCAN supercell at one k-point, searched from several starting structures in PBEsol, corrected for its size, and set against HSE06's band edges", "program": "VASP 6.6.1, with our DFT code for the band edges and the permittivity, and pydefect 0.10.1 for the correction"}, "notes": ["Charges from +3 to −1 were calculated, in a supercell of 80 atoms whose images lie 10.6 Å apart. There, at one mean-value k-point, away from Γ, VASP relaxed 17 defect structures with PBEsol, and then, with r²SCAN, the best at each charge that the defect held. A relaxation stops, often at its first step in the second functional, once it is predicted to gain under 4 meV more in the first or 8 meV in the second, and that gain is counted. One that runs out of steps may have up to 50 meV left. The size correction (after Kumagai and Oba) uses a static permittivity of 14 to 24 by axis.", "The remaining notes are on the crystal's structure and ground state.", "The gap in r²SCAN is typically 20 to 30% too narrow, by our tests."], "caution": "Some of these results are doubtful; see the notes after them.", "values": {"host_band_gap_eV": 2.58, "stable_charges": null, "transition_levels": [{"charges": "+3/+1", "above_valence_band_eV": null, "below_conduction_band_eV": null}, {"charges": "+1/0", "above_valence_band_eV": null, "below_conduction_band_eV": null}, {"charges": "0/-1", "above_valence_band_eV": 0.86, "below_conduction_band_eV": 1.72}], "formation_energy_with_fermi_level_at_valence_band_top_eV": {"+3": 1.84, "+2": 2.88, "+1": null, "0": 4.17, "-1": 5.03}, "formation_energy_with_fermi_level_in_mid_gap_eV": 3.73, "growth_for_these_energies": {"chemical_potentials_from_elements_at_0_K_eV": {"N": 0.0, "W": -1.4}, "in_equilibrium_with": ["solid W₂N₃ from the Materials Project"]}, "unpaired_electrons": {"+3": 0, "+1": 0, "0": 1, "-1": 0}, "capture_of_a_carrier": {"charge_before": 0, "captures": "electron", "zero_phonon_line_eV": 1.72, "relaxation_energy_eV": 0.54, "mean_phonon_energy_meV": 67, "huang_rhys_factor": 8.0, "classical_barrier_to_nonradiative_capture_eV": 0.66, "emission_peak_if_radiative_eV": 1.19, "emission_width_at_300_K_eV": 0.48}}, "structure": {"cell": {"a": 5.319, "b": 3.466, "c": 7.907, "beta": 107.91}, "sites": [["Sc", "2e", 0.0291, 0.25, 0.3276], ["W", "2e", 0.4823, 0.25, 0.8165], ["N", "2e", 0.2062, 0.25, 0.606], ["N", "2e", 0.6291, 0.25, 0.1129], ["N", "2e", 0.783, 0.25, 0.759]], "relaxed_in": "r²SCAN", "starting_structure": "a calculated one from the Open Quantum Materials Database"}, "ground_state": {"method": "r²SCAN", "program": "our DFT code", "energy_above_hull_meV_per_atom": 4, "magnetic_order": "none"}, "notes_on_the_results": {"notes": ["Aligned by the mean electrostatic potential, HSE06's valence-band top lies 0.43 eV below r²SCAN's, and its conduction-band bottom 0.34 eV above r²SCAN's, whose gap is 1.81 eV with the supercell's settings. These values leave out spin–orbit coupling, which hardly changes the ground state's gap. Unless it is said below, a deep level stays put while those edges move, so its depth changes by that edge's shift.", "At a charge of −1, it has 2 N at 1.18 Å, where W had 4 N at 1.79 to 1.97 Å (of which 2 N are now 2.92 Å away), and lies 1.2 Å off the site. At a charge of 0, with one unpaired electron and 37% of the atoms' spin on one N, it has 2 N at 1.18 Å, where W had 4 N at 1.79 to 1.97 Å (of which 2 N are now 2.88 Å away), and lies 1.2 Å off the site. At a charge of +3, it has 3 N at 1.42 to 1.54 Å, where W had 4 N at 1.79 to 1.97 Å (of which 2 N are now 2.41 to 2.79 Å away), and lies 0.7 Å off the site, and 2 N atoms have moved 1.1 to 1.3 Å off their sites, and two N have formed a bond of 1.12 Å.", "By these energies the crystal can't form from N₂ at 1000 K and 1 bar (−1.03 eV for N), so, of the growths that its competing phases allow, the one that needs the least of that gas is taken, whether or not it is the best. These energies put the crystal 3 meV per atom above its competing phases of other formulas, which is within the functional's error, so it is taken as level with them, which narrows the chemical potentials' range or fixes them.", "At a charge of 0 the defect can capture an electron from the conduction-band bottom, which frees 1.72 eV. The atoms then move, by 1.6 amu^½ Å in mass-weighted distance, and give 0.54 eV to phonons, so the emission peaks at 1.19 eV. Of that relaxation, 0.14 eV is the correction for the cell's size, mostly for the ions' polarisation beyond it. The motion and its forces are only those within the cell. By the forces that set off that motion, the phonons' mean energy is 67 meV, and so the Huang–Rhys factor is 8.0. That makes the band 0.45 eV wide at half its height in the cold, and 0.48 eV at 300 K. The two states' parabolas cross 0.66 eV up, which is the classical barrier to capture without light. Any error in HSE06's gap passes into these energies. Stiff modes rule the phonons' mean energy, so the Huang–Rhys factor is a lower bound. In our tests in GaN, this method's emission peaks were 0.15 to 0.9 eV too low.", "The closed shell at a charge of +1 came out unstable beside a stable open one, from whose structure it wasn't started. So a lower form or spin of it may have been missed, and its energy and levels aren't settled.", "These numbers aren't settled, and are only for information. The charges that came out stable are +3, 0 and −1. With the Fermi level at the valence-band top, the formation energy came out at 4.37 eV at a charge of +1. Counted from the valence-band top, the runs put the level (+3/0) at 0.77 eV.", "Its structure at a charge of +1 isn't described here, and may differ by bonds that are broken or made. This N has no valence electron left to give once the defect's charge is −1, so at +3 the further holes are on the host's atoms. Only the nearest neighbours are listed, so longer bonds may be left out. HSE06 often makes so wide a gap too narrow, by a few tenths of an eV or, in the widest, by over 2 eV, so levels may lie further from one edge or both than is given, and one just inside the true gap may be missed. The edges' error also passes into the formation energies of charged states, and of those with a shallow or localised carrier."], "on_the_method": {"known_error": "This sort of defect wasn't checked systematically, but donors' levels deeper than 0.1 eV were 0.4 eV from measured ones on average, and anion vacancies' 0.6 eV; formation energies were 0.5 eV off for Schottky and Frenkel pairs, nearly all in halides, and a like calculation of neutral oxygen vacancies was 0.8 eV off."}}, "run_times": {"this_property": ["Our DFT code, r²SCAN single point (10 atoms, 72 k-points): 7 s on 4 vCPUs (AMD EPYC).", "Our DFT code, HSE06 single point with band energies (10 atoms, 72 k-points, bands at 4 k-points): 72 s on 16 vCPUs (AMD EPYC).", "Our DFT code, r²SCAN single point with band energies (10 atoms, 150 k-points, bands at 4 k-points): 8 s on 4 vCPUs (AMD EPYC).", "Our DFT code, r²SCAN DFPT Γ-point phonons, permittivity and Born charges with their ground state (10 atoms, 120 k-points, further k-points of its own for the field's response): 31 s on 16 vCPUs (AMD EPYC).", "pydefect, finite-size charge corrections, 26 runs: 2 to 5 s each on 4 vCPUs, summing to 75 s.", "Its runs, timed or not, include those on the perfect crystal, and any on an element, but not those behind its hull of competing phases."]}}